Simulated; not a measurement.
{"formula": "HfZrV2As2", "space_group": "I4mm", "property": "plasma frequency and Fermi velocity", "method": {"name": "r²SCAN", "program": "The DFT code and BoltzTraP2 26.3.1", "known_error": "In our tests on 28 metals, its plasma frequencies missed the measured ones by 13% in the median and were mostly too high, most of all in the magnets Fe and FeSn, at 1.7 and 2.6 times the measured."}, "notes": ["BoltzTraP2 interpolated the bands from 373 irreducible k-points. The sums over the Fermi surface are at 300 K, without spin–orbit coupling. The plasma frequency is Drude's, unscreened. All electrons are taken to have one mean free path λ, which isn't calculated. Correlations that make electrons heavier are left out.", "These are the figures of the magnetic order that is given, and can change much with that order."], "caution": "The crystal's structure or ground state is in some doubt; see the notes after the results.", "values": {"plasma_frequency_eV": 3.44, "rms_fermi_velocity_1e5_m_per_s": 3.78, "resistivity_times_mean_free_path_1e-16_ohm_m2": 17.2, "lowest_plasma_frequency_eV": 3.02, "highest_plasma_frequency_eV": 3.63, "resistivity_times_mean_free_path_along_best_axis_1e-16_ohm_m2": 15.4, "resistivity_times_mean_free_path_along_worst_axis_1e-16_ohm_m2": 22.4}, "structure": {"cell": {"a": 3.754, "c": 14.117}, "sites": [["Hf", "2a", 0, 0, 0], ["Zr", "2a", 0, 0, 0.348], ["V", "4b", 0, 0.5, 0.1732], ["As", "2a", 0, 0, 0.5454], ["As", "2a", 0, 0, 0.8014]], "relaxed_in": "r²SCAN", "starting_structure": "a calculated one from the Open Quantum Materials Database"}, "ground_state": {"method": "r²SCAN", "program": "dft", "energy_above_hull_meV_per_atom": 7, "magnetic_order": "antiferromagnetic"}, "notes_on_the_results": {"notes": ["The plasma frequency is 3.63 eV in the ab plane and 3.02 along c, with a root mean square of 3.44. On their own k-mesh, these sums have 0.53 states per eV and atom at the Fermi level.", "The resistivity times λ is 15.4 × 10⁻¹⁶ Ω m² in the ab plane and 22.4 along c, with a harmonic mean of 17.2.", "The remaining notes are on the crystal's structure and ground state.", "Only some starts reach its moments, and DFT often gives such a metal moments that the real one lacks, so this one's may not be real."]}, "run_times": {"this_property": ["r²SCAN single point with band energies, 3 runs (6 atoms, 1,125 k-points, spin-polarised): from 22 s (bands at 147 k-points) to 37 s (bands at 320 k-points) on 16 vCPUs (AMD EPYC), summing to 88 s.", "BoltzTraP2, band interpolation and Boltzmann transport, 2 runs (6 atoms, 10 bands): 5 s (147 irreducible k-points) and 8 s (373 irreducible k-points) on 4 vCPUs (Intel Xeon).", "Together these used 24 vCPU-minutes."]}}